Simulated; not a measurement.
{"formula": "GdMg2Ni9", "space_group": "R-3m", "property": "magnetic ground state among collinear orders", "method": {"name": "r²SCAN", "program": "dft", "known_error": "On metals of V to Ni other than oxides and halides in our tests, it told rightly whether a magnet has a net moment or is an antiferromagnet in 82 of 96, made strong magnets' net moments 14% too large on average, and gave moments to 13 of 22 that have no magnetic order. Its competing phases and elements may have used any of our builds. Put on one zero, their energies agreed within 0.13 meV per atom in nine of ten, but about one magnetic run in fifty ended in another state."}, "notes": ["The moments are spins alone, and a site's is that within a sphere whose radius is about 0.4 of its atom's shortest bond.", "A label such as Ni1 counts that element's sites, in the structure's order.", "The polarisation is averaged over about 0.1 eV.", "In our tests r²SCAN made most magnetic metals' net moments too large, a few by over half. A weak moment can be several times too large, and even a large one may not be real."], "caution": "Some of these results are doubtful; see the notes after them.", "structure": {"cell": {"a": 4.817, "c": 23.404}, "sites": [["Gd", "3a", 0, 0, 0], ["Mg", "6c", 0, 0, 0.1441], ["Ni", "3b", 0, 0, 0.5], ["Ni", "6c", 0, 0, 0.3337], ["Ni", "18h", 0.1654, 0.8346, 0.2489]], "relaxed_in": "r²SCAN", "starting_structure": "a calculated one from the Materials Project"}, "values": {"magnetic_order": "ferrimagnetic", "kind_of_order_is_decided_in_this_method": true, "net_moment_μB_per_formula_unit": 3.82, "magnetisation_T": 0.28, "site_moments_μB": {"Gd": 7.06, "Ni1": -0.32, "Ni2": -0.45, "Ni3": -0.47}, "spin_polarisation_at_fermi_level_percent": 51, "list_of_orders": [{"order": "the ground state's order (spins opposed in none of the Ni1–Ni3 pairs at 4.15 Å and all of the Gd–Ni2 pairs at 2.78 Å)", "energy_meV_per_magnetic_atom": -52}, {"order": "parallel spins", "energy_meV_per_magnetic_atom": 0}, {"order": "spins opposed in all of the Ni1–Ni3 pairs at 4.15 Å (0.2 μB on only 1/3 of the Ni)", "energy_meV_per_magnetic_atom": 140}]}, "ground_state": {"method": "r²SCAN", "program": "dft", "energy_above_hull_meV_per_atom": 0}, "notes_on_the_results": {"notes": ["By their coarse meshes of k-points, the list's energies can be several meV off.", "This is the lowest state found from 79 collinear starts. The list's distances and energies, per Gd, are from rougher runs with fewer k-points, on the structure relaxed from parallel spins. With the full k-points, and relaxed only where that promised a gain, this state lies 54 meV per Gd below parallel spins. Relaxing this order promised next to no gain, so its structure is the one to which the parallel start relaxed."]}}